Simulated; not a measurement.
{"formula": "NdMgCu4", "space_group": "F-43m", "property": "Bader charges", "method": {"name": "r²SCAN, with Bader's analysis of the density", "program": "our DFT code", "known_error": "In our tests on ten compounds of lanthanides with 4f in the core, our DFT code's charge on the lanthanide was 0.03 to 0.08 e higher than VASP's, and no other element's differed by more."}, "notes": ["A Bader charge is not an oxidation state: in a salt it's usually smaller, and in an alloy it also counts how the atoms share the space.", "Our own script averages the atoms' charges, and gives any maximum of the density on a bond between two like atoms of a non-metal or metalloid to those atoms.", "Electrons between the atoms, as in an electride, count as an atom's unless the density has a maximum there.", "The remaining notes are on the crystal's structure and ground state.", "Nd is calculated as trivalent, with its 4f electrons held in the core, so their moment and levels are left out. Its PAW file is pslibrary's, regenerated with an added f projector that was set by agreement with VASP."], "structure": {"cell": {"a": 7.268}, "sites": [["Nd", "4a", 0, 0, 0], ["Mg", "4c", 0.25, 0.25, 0.25], ["Cu", "16e", 0.6229, 0.6229, 0.6229]], "relaxed_in": "r²SCAN", "starting_structure": "a calculated one from the Materials Project"}, "values": {"mean_charges_e": {"Nd": 1.29, "Mg": 1.49, "Cu": -0.69}, "mean_basin_volumes_Å3": {"Nd": 19.5, "Mg": 6.7, "Cu": 17.4}}, "ground_state": {"method": "r²SCAN", "program": "our DFT code", "energy_above_hull_meV_per_atom": 0, "magnetic_order_without_4f_moments": "none"}, "run_times": {"this_property": ["Our DFT code, r²SCAN single point with Bader charges (6 atoms, 1,024 k-points): 26 s on 4 vCPUs (AMD EPYC)."]}}